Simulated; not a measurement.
{"formula": "CaCu3Ti4O12", "space_group": "Im-3", "property": "Raman spectrum", "method": {"name": "harmonic modes at Γ, from force constants by displacements in r²SCAN, and Raman tensors by perturbation theory in PBEsol, with Placzek's formula for a powder's areas at 532 nm and 300 K, off resonance", "program": "The DFT code, with our own scripts for the modes, their symmetries and their areas", "known_error": "In our tests on 11 magnets with a gap, ten of them with a U, half of 62 measured Raman lines were met within 1.2%, and nine in ten within 3.8%."}, "notes": ["Strongest means of largest area. Widths aren't calculated, and a narrow line may stand taller.", "At third order the DFT code takes a magnet only in a GGA without a U, whose gap is usually far too narrow, and the response may then be several times too large. So the lines' areas, the permittivity and any longitudinal frequency are unsettled, and nothing that rests on them counts as a value.", "Only a few kinds of bond are examined in naming a mode's motion, so it may also stretch others.", "Scattering by magnons is left out.", "The remaining notes are on the crystal's structure and ground state.", "r²SCAN can choose the wrong magnetic order, or give one to a crystal that really has none."], "caution": "Some of these results are doubtful; see the notes after them.", "values": {"lines_allowed_by_symmetry": 8, "strongest_line_cm-1": null, "strongest_line_percent_of_area": null, "strongest_line_efficiency_1e-9_per_cm_per_sr": null, "total_efficiency_1e-9_per_cm_per_sr": null, "lines": [{"frequency_cm-1": 289, "symmetry": "Tg", "area_percent_of_strongest": null, "kinetic_energy_and_motion": "O 100%"}, {"frequency_cm-1": 297, "symmetry": "Eg", "area_percent_of_strongest": null, "kinetic_energy_and_motion": "O 100%"}, {"frequency_cm-1": 406, "symmetry": "Tg", "area_percent_of_strongest": null, "kinetic_energy_and_motion": "O 100%; stretches Cu–O"}, {"frequency_cm-1": 448, "symmetry": "Ag", "area_percent_of_strongest": null, "kinetic_energy_and_motion": "O 100%"}, {"frequency_cm-1": 507, "symmetry": "Tg", "area_percent_of_strongest": null, "kinetic_energy_and_motion": "O 100%; stretches Ti–O"}, {"frequency_cm-1": 509, "symmetry": "Ag", "area_percent_of_strongest": null, "kinetic_energy_and_motion": "O 100%; stretches Cu–O"}, {"frequency_cm-1": 569, "symmetry": "Eg", "area_percent_of_strongest": null, "kinetic_energy_and_motion": "O 100%; stretches Cu–O"}, {"frequency_cm-1": 731, "symmetry": "Tg", "area_percent_of_strongest": null, "kinetic_energy_and_motion": "O 100%; stretches Ti–O"}], "optical_modes_by_where_symmetry_allows_them": {"Raman": "2Ag + 2Eg + 4Tg", "infrared": "11Tu", "neither Raman nor infrared": "2Au + 2Eu"}, "mean_electronic_permittivity_in_PBEsol": null}, "structure": {"cell": {"a": 7.387}, "sites": [["Ca", "2a", 0, 0, 0], ["Cu", "6b", 0, 0.5, 0.5], ["Ti", "8c", 0.25, 0.25, 0.25], ["O", "24g", 0, 0.1777, 0.3032]], "relaxed_in": "r²SCAN", "starting_structure": "a measured one from the Crystallography Open Database"}, "measured": ["The measured highest Raman-active phonon that isn't an LO mode is 761 cm⁻¹, at room temperature, by Raman scattering, on a polycrystal (Valim et al., Physical Review B, 2004).", "A measured frequency includes anharmonicity, which a harmonic one leaves out, and a mode that the measurement doesn't see can lie higher."], "ground_state": {"method": "r²SCAN", "program": "dft", "energy_above_hull_meV_per_atom": 11, "magnetic_order": "antiferromagnetic"}, "notes_on_the_results": {"notes": ["This crystal's measured lines, matched by symmetry and order, are as quoted by He et al. (arXiv:cond-mat/0110166; at 300 K) and as quoted by He et al. (arXiv:cond-mat/0110166).", "By the unsettled areas, the line of largest area, at 507 cm⁻¹ and of symmetry Tg, has an efficiency of 36809 × 10⁻⁹ per cm and steradian, and 74% of the area of all the lines. Together, they have 49656 × 10⁻⁹ per cm and steradian.", "With a least direct gap of only 0.46 eV in PBEsol, the Raman strengths are rough, and in our test a gap of 1.2 eV gave ZnO the wrong strongest line. They grow fast as a gap narrows, so any error in the gap shows in them, and a laser of 2.33 eV that is near the real gap, or above it, gives other strengths, by resonance.", "A separate calculation of its harmonic spectrum, by frozen waves, found no imaginary mode at its own wavevectors.", "The remaining notes are on the crystal's structure and ground state.", "Without a U, the gap in r²SCAN of a compound with moments on an open d shell can be several times too narrow."]}, "run_times": {"this_property": ["r²SCAN finite-difference Γ-point phonons with their ground state (40 atoms, 54 k-points, spin-polarised): 10 min on 16 vCPUs (AMD EPYC).", "PBEsol single point (40 atoms, 3×3×3 k-mesh, spin-polarised): 12 s on 4 vCPUs (AMD EPYC).", "PBEsol single point (40 atoms, 5×5×5 k-mesh, spin-polarised): 16 s on 16 vCPUs (AMD EPYC).", "PBEsol DFPT Raman tensors and χ⁽²⁾ with their ground state (40 atoms, 3×3×3 k-mesh, 6×6×6 k-mesh for the field's response in a reduced basis, spin-polarised): 40 min on 16 vCPUs (AMD EPYC).", "PBEsol single point with band energies, 3 runs (40 atoms, 5×5×5 k-mesh, spin-polarised): from 17 s (bands at 17 k-points) to 28 s (bands at 32 k-points) on 16 vCPUs (AMD EPYC), summing to 72 s.", "Together these used 14 vCPU-hours."]}}